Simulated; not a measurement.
{"material": "amorphous La₄₀Nb₃₇Ba₂₃ oxide", "family": "optical oxide films and glasses", "design": {"base": "Ba", "second": "Nb", "second_percent": 37, "third": "La", "third_percent": 40, "fourth": null, "fourth_percent": 0}, "nominal_atomic_percent": {"Ba": 8.35, "La": 14.52, "Nb": 13.43, "O": 63.7}, "method": "One cell of this glass, which learned potentials quenched from the melt and DFT then relaxed. One cell's values scatter about the glass's. Springs kept the hot anions from pairing. So fast a quench leaves more disorder than a real glass has, and the composition may really crystallise or unmix. VASP then calculated the cells in r²SCAN+rVV10 at one k-point, without spin. A cell counts as relaxed if no force is over 0.15 eV/Å. A learned potential proposes how the ions follow a strain or a field, and directions in which it slides are pinned. That can leave one cell's modulus a fifth too high. The moduli are Voigt's averages, an upper bound. Neighbours are counted within 1.32 times the cation's usual distance to its three nearest anions, and their means are over the cations. The mean bond length averages each kind of bond's median. The formation energy is from the elements' crystals and molecules, whose runs had their own cutoff and k-meshes, with no correction. The electrons' responses are plain r²SCAN's. The spectrum is of independent electrons on a finer mesh, with the empty bands raised by HSE06's shift. Tauc's line is fitted where α is 30,000 to 200,000 per cm, and no gap is given where it ends well below the cells' lowest transitions. The index is at 633 nm, from ε∞ in a finite field, with that spectrum's dispersion.", "check_against_measurements": {"summary": "Against measurements on dense films and bulk glasses of oxides and oxynitrides, this method's mean error, and its root-mean-square error in a change, were: density 1% low and 5% (45 cases); Young's modulus 18% low and 21% (29 cases); index 1% high and 3% (34 cases); dielectric constant κ 3% low and 37% (76 cases); Tauc gap 13% low and 23% (31 cases, and 1 with no value). Over amorphous materials of all sorts, they were 1% high and 2% for 50 bond lengths, and 1% high and 13% for 53 coordination numbers. No formation energy or thermal conductivity was compared.", "properties": {"density": {"bar": "met", "least_change_taken_as_resolved": "12%"}, "Young's modulus": {"bar": "missed, with an error in a change of 21% (23% among films), against a bar of 11% and 64% for predicting no change", "least_change_taken_as_resolved": "26%"}, "refractive index": {"bar": "missed, with an error in a change of 4.1% among films, against a bar of 3.5% and 19% for predicting no change", "least_change_taken_as_resolved": "7%"}, "dielectric constant κ": {"bar": "missed, with an error in a change of 37% (45% among films), against a bar of 15% and 90% for predicting no change", "least_change_taken_as_resolved": "57%"}, "Tauc gap": {"bar": "missed, with an error in a change of 23%, against a bar of 9% and 39% for predicting no change", "least_change_taken_as_resolved": "26%"}, "mean bond length": {"bar": "missed, with an error in a change of 2.7% among films, against a bar of 2% and 22% for predicting no change", "least_change_taken_as_resolved": "4%"}, "mean coordination number": {"bar": "missed, with an error in a change of 13% (15% among films), against a bar of 10% and 69% for predicting no change", "least_change_taken_as_resolved": "17%"}}}, "known_limit": "In the comparison with measurements, five of nine films with much La or Zr had a calculated κ of 1.6 to 1.8 times the measured one, though two of LaLuO₃ had a third too little. So a rise in κ that comes from adding either may not be real.", "atoms_in_the_cell": {"Ba": 8, "La": 15, "Nb": 13, "O": 63}, "density_g_per_cm3": 5.438, "youngs_modulus_gpa": 53.555, "mean_coordination": 6.306, "mean_bond_length_angstrom": 2.38, "formation_energy_ev_per_atom": -3.366, "static_dielectric_constant": 20.595, "refractive_index": 1.995, "tauc_gap_ev": 4.888, "bulk_modulus_gpa": 55.496, "shear_modulus_gpa": 19.996, "electronic_dielectric_constant": 3.85, "hse06_gap_between_levels_at_gamma_ev": 4.956, "failures": [], "structure_from_the_learned_potential": {"cubic_cell_side_angstrom": 11.893, "positions_angstrom": {"Ba": [[9.962, 11.186, 0.853], [10.347, 3.453, 0.381], [1.416, 0.162, 5.257], [7.685, 0.278, 4.948], [4.766, 0.873, 8.174], [11.24, 8.442, 4.619], [5.579, 6.187, 8.188], [7.033, 8.665, 2.498]], "La": [[3.912, 2.437, 0.154], [7.472, 10.095, 8.606], [1.475, 9.573, 1.093], [9.707, 2.213, 8.196], [4.974, 8.862, 11.047], [11.317, 8.645, 9.905], [4.67, 9.553, 5.796], [7.952, 6.545, 10.948], [4.735, 5.779, 1.358], [0.954, 0.43, 10.191], [1.777, 6.546, 7.061], [3.951, 2.973, 4.614], [1.745, 6.008, 11.015], [1.364, 4.795, 2.753], [8.849, 5.293, 3.255]], "Nb": [[2.058, 3.269, 8.399], [2.487, 9.592, 8.536], [6.613, 11.853, 11.426], [1.144, 1.248, 1.654], [11.763, 3.569, 5.614], [2.745, 7.591, 3.885], [7.038, 2.135, 2.002], [10.592, 10.948, 7.503], [10.62, 7.337, 1.183], [5.355, 6.23, 4.786], [7.118, 2.955, 10.239], [4.599, 11.842, 2.893], [10.236, 5.847, 8.005]], "O": [[2.164, 9.247, 4.436], [8.497, 3.259, 2.329], [2.939, 1.841, 2.47], [8.944, 11.875, 7.229], [6.242, 7.478, 5.863], [8.024, 0.533, 2.332], [6.638, 8.157, 9.639], [1.446, 3.152, 4.683], [5.337, 4.678, 5.833], [6.043, 1.959, 3.659], [1.517, 7.9, 9.005], [11.165, 5.918, 9.604], [2.674, 5.026, 8.842], [8.947, 3.508, 10.104], [7.687, 1.836, 11.876], [11.632, 5.714, 1.406], [11.373, 8.95, 2.04], [3.496, 10.642, 2.135], [5.454, 0.787, 1.259], [0.309, 2.854, 2.125], [0.591, 11.651, 2.579], [5.754, 3.536, 1.266], [10.928, 4.574, 4.298], [4.68, 7.859, 3.537], [2.757, 4.506, 0.674], [0.386, 2.695, 8.993], [3.661, 7.015, 11.384], [5.71, 11.008, 9.97], [3.959, 8.483, 8.076], [2.321, 7.309, 2.09], [2.921, 2.191, 9.695], [6.592, 5.962, 3.367], [0.574, 10.279, 8.259], [8.554, 6.388, 8.465], [11.183, 7.068, 6.969], [0.875, 4.451, 6.994], [3.635, 7.056, 5.698], [1.271, 6.557, 4.602], [6.304, 4.625, 10.318], [5.622, 1.637, 10.555], [2.866, 10.322, 10.163], [9.606, 8.218, 11.683], [2.949, 2.462, 6.94], [3.912, 0.457, 4.599], [9.752, 9.443, 8.204], [6.373, 10.298, 0.542], [3.775, 5.248, 3.601], [0.365, 7.715, 11.82], [7.213, 2.311, 8.493], [10.905, 0.375, 8.851], [6.21, 10.815, 6.809], [11.637, 1.183, 0.206], [8.231, 11.385, 10.632], [10.087, 4.235, 7.019], [11.131, 1.894, 6.063], [0.103, 10.392, 11.274], [9.117, 5.858, 0.933], [5.857, 10.706, 3.715], [3.031, 10.816, 7.159], [6.283, 7.307, 0.5], [2.288, 0.68, 0.214], [11.087, 10.74, 5.733], [9.56, 7.442, 2.921]]}}, "structure_relaxed_by_dft": {"cubic_cell_side_angstrom": 11.812, "positions_angstrom": {"Ba": [[9.889, 11.024, 0.856], [10.276, 3.43, 0.381], [1.323, 0.107, 5.238], [7.76, 0.288, 4.913], [4.754, 0.913, 8.09], [11.139, 8.271, 4.632], [5.517, 6.205, 8.145], [7.018, 8.631, 2.52]], "La": [[3.895, 2.404, 0.155], [7.414, 10.065, 8.536], [1.499, 9.488, 1.03], [9.668, 2.13, 8.159], [4.966, 8.902, 11.055], [11.234, 8.527, 9.765], [4.624, 9.59, 5.716], [7.879, 6.548, 10.88], [4.693, 5.781, 1.385], [0.971, 0.424, 10.136], [1.763, 6.459, 7.047], [3.896, 2.913, 4.607], [1.729, 5.974, 10.975], [1.342, 4.764, 2.754], [8.755, 5.284, 3.261]], "Nb": [[2.001, 3.238, 8.384], [2.479, 9.507, 8.467], [6.668, 0.044, 11.325], [1.135, 1.196, 1.646], [11.612, 3.549, 5.56], [2.705, 7.554, 3.88], [6.989, 2.137, 2.001], [10.519, 10.791, 7.343], [10.551, 7.292, 1.161], [5.294, 6.182, 4.784], [7.086, 3.021, 10.125], [4.573, 11.757, 2.861], [10.149, 5.72, 8.049]], "O": [[2.091, 9.206, 4.416], [8.448, 3.229, 2.412], [2.966, 1.755, 2.477], [8.871, 11.783, 7.285], [6.227, 7.441, 5.808], [8.003, 0.536, 2.29], [6.576, 8.15, 9.619], [1.409, 3.133, 4.672], [5.285, 4.624, 5.824], [5.948, 1.872, 3.643], [1.565, 7.775, 8.991], [11.046, 5.845, 9.673], [2.693, 4.966, 8.805], [8.923, 3.55, 9.992], [7.665, 1.932, 11.802], [11.581, 5.666, 1.345], [11.318, 8.871, 2.044], [3.604, 10.474, 2.017], [5.453, 0.773, 1.213], [0.313, 2.795, 2.138], [0.602, 11.507, 2.558], [5.716, 3.534, 1.289], [10.842, 4.626, 4.26], [4.626, 7.81, 3.504], [2.753, 4.452, 0.667], [0.338, 2.744, 9.104], [3.566, 7.13, 11.419], [5.681, 11.003, 9.933], [3.977, 8.464, 8.007], [2.246, 7.224, 2.105], [2.89, 2.13, 9.645], [6.506, 5.906, 3.344], [0.542, 9.964, 7.964], [8.472, 6.325, 8.422], [11.095, 6.962, 7.042], [0.804, 4.371, 7.01], [3.606, 7.025, 5.692], [1.262, 6.481, 4.619], [6.256, 4.68, 10.249], [5.617, 1.706, 10.463], [2.823, 10.254, 10.103], [9.538, 8.205, 11.604], [2.857, 2.417, 6.904], [3.819, 0.32, 4.582], [9.635, 9.344, 8.153], [6.606, 10.278, 0.51], [3.722, 5.193, 3.617], [0.352, 7.675, 11.731], [7.157, 2.377, 8.379], [11.174, 0.404, 8.393], [6.176, 10.807, 6.734], [11.564, 1.142, 0.205], [8.272, 11.507, 10.434], [9.98, 4.146, 6.973], [10.908, 1.879, 5.867], [0.071, 10.303, 11.105], [9.062, 5.826, 0.941], [5.861, 10.663, 3.687], [2.988, 10.79, 7.136], [6.246, 7.302, 0.535], [2.303, 0.607, 0.23], [10.762, 10.629, 5.518], [9.454, 7.437, 2.904]]}}, "run_times": ["melt and quench on the learned potential PET-MAD-S 1.6 (with VASP's single points, to correct its pressure), 6 runs (99 to 102 atoms): 6,072 to 9,481 s each on 4 vCPUs (AMD EPYC).", "r²SCAN+rVV10 relaxation in VASP, 6 runs (99 to 102 atoms): 956 to 2,720 s each on 16 vCPUs (AMD EPYC).", "r²SCAN response to a field in VASP, 4 runs (99 to 102 atoms): 2,180 to 6,677 s each on 16 vCPUs (AMD EPYC, Intel Xeon).", "r²SCAN+rVV10 force constants in VASP, 4 runs (99 to 102 atoms): 1,048 to 2,239 s each on 16 vCPUs (AMD EPYC, Intel Xeon).", "r²SCAN+rVV10 elastic constants in VASP, 6 runs (99 to 102 atoms): 1,649 to 4,752 s each on 16 vCPUs (AMD EPYC, Intel Xeon).", "HSE06 levels in VASP, 4 runs (99 to 102 atoms): 283 to 1,268 s each on 16 vCPUs (AMD EPYC, Intel Xeon).", "r²SCAN optical spectrum in VASP, 4 runs (99 to 102 atoms): 913 to 3,313 s each on 16 vCPUs (AMD EPYC, Intel Xeon)."]}